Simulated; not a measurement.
{"formula": "ScHfCuZn", "space_group": "F-43m", "property": "relaxed structure and formation energy", "method": {"name": "r²SCAN", "program": "dft", "known_error": "On alloys and other crystals with few anions or none in our tests, it missed measured formation enthalpies by 0.05 eV per atom and volumes by 1.5% on average. Its competing phases and elements may have used any of our builds. Put on one zero, their energies agreed within 0.13 meV per atom in nine of ten, but about one magnetic run in fifty ended in another state."}, "notes": ["A learned potential took the relaxation's first steps, and DFT finished it. No distortion of lower symmetry was looked for, except any that an order of spins or orbitals brings, so the crystal may be unstable against one.", "The values with spin–orbit coupling rest on a further run, with no atom moved and the spins started along c. All the others leave it out.", "The hull is built from a list of measured and predicted phases of these elements, in the same method. Most of those were relaxed by a learned potential and then loosely by DFT, which in a few left the potential's cell as it was.", "In our tests the cohesive energies of 22 transition metals missed by 0.4 eV per atom on average, and a compound carries its elements' errors in proportion.", "The states at the Fermi level are averaged over about 0.1 eV.", "The formation energy is relative to hcp Sc (ferromagnetic in r²SCAN, unlike the real metal; the moments lower that metal by about 40 meV per Sc atom), hcp Hf, fcc Cu and hcp Zn.", "Our list of phases has no other structure of this formula, so none was compared."], "caution": "Some of these results are doubtful; see the notes after them.", "values": {"formation_energy_eV_per_atom": -0.204, "energy_above_hull_meV_per_atom": 88, "cohesive_energy_eV_per_atom": 4.14, "band_gap_eV": 0.0, "states_at_fermi_level_per_eV_per_atom": 0.89, "unenhanced_sommerfeld_coefficient_mJ_per_K2_per_mol_of_atoms": 2.1, "density_g_per_cm3": 8.39, "volume_Å3_per_atom": 17.44, "magnetic_order": "ferromagnetic", "kind_of_order_is_decided_in_this_method": true, "net_moment_μB_per_formula_unit": 0.82, "formation_energy_with_spin_orbit_eV_per_atom": -0.203, "band_gap_with_spin_orbit_eV": 0.0, "states_at_fermi_level_with_spin_orbit_per_eV_per_atom": 0.85, "dimensions_of_bonding": 3, "is_polar": false, "nearest_neighbours_Å": {"Hf–Cu": 2.83, "Sc–Cu": 2.83, "Sc–Zn": 2.83}, "neighbours": {"Sc": "4 Cu at 2.83 Å, 4 Zn at 2.83 Å and 6 Hf at 3.27 Å", "Hf": "4 Cu at 2.83 Å, 4 Zn at 2.83 Å and 6 Sc at 3.27 Å", "Cu": "4 Sc at 2.83 Å, 4 Hf at 2.83 Å and 6 Zn at 3.27 Å", "Zn": "4 Sc at 2.83 Å, 4 Hf at 2.83 Å and 6 Cu at 3.27 Å"}, "lowest_mixture_of_other_formulas": [{"formula": "ScZn", "space_group": "Pm-3m", "share_of_atoms": 0.5, "formation_energy_eV_per_atom": -0.407, "structure_is_from": "the Materials Project"}, {"formula": "Hf7Cu10", "space_group": "Cmce", "share_of_atoms": 0.327, "formation_energy_eV_per_atom": -0.19, "structure_is_from": "the Materials Project"}, {"formula": "Hf2Cu", "space_group": "I4/mmm", "share_of_atoms": 0.173, "formation_energy_eV_per_atom": -0.153, "structure_is_from": "the Materials Project"}], "energy_above_that_mixture_meV_per_atom": 88}, "structure": {"cell": {"a": 6.535}, "sites": [["Sc", "4a", 0, 0, 0], ["Hf", "4b", 0.5, 0.5, 0.5], ["Cu", "4c", 0.25, 0.25, 0.25], ["Zn", "4d", 0.75, 0.75, 0.75]], "relaxed_in": "r²SCAN", "before_relaxation": {"source": "a calculated one from the Alexandria database", "space_group": "F-43m", "cell": {"a": 6.579}, "sites": [["Sc", "4a", 0, 0, 0], ["Hf", "4b", 0.5, 0.5, 0.5], ["Cu", "4c", 0.25, 0.25, 0.25], ["Zn", "4d", 0.75, 0.75, 0.75]]}}, "notes_on_the_results": {"notes": ["DFT often gives a metal weak moments that the real one lacks, so this one's may not be real."]}, "run_times": {"relaxation_and_ground_state": ["The learned potential PET-MAD, first guess at the structure, which DFT may not use (4 atoms): 7 s on 4 vCPUs (AMD EPYC).", "r²SCAN single point, 9 runs: from 5 s (4 atoms, 5×5×5 k-mesh, spin-polarised) to 70 s (8 atoms, 432 k-points, spin-polarised, light settings) on 4 vCPUs (Intel Xeon), summing to 4.3 min.", "r²SCAN single point (16 atoms, 216 k-points, spin-polarised, light settings): 70 s on 16 vCPUs (Intel Xeon).", "r²SCAN relaxation, 2 runs (4 atoms): 13 s (8×8×8 k-mesh, spin-polarised, 3 steps) and 21 s (15×15×15 k-mesh, 4 steps) on 4 vCPUs (Intel Xeon).", "r²SCAN relaxation (4 atoms, 15×15×15 k-mesh, spin-polarised, 4 steps): 21 s on 16 vCPUs (Intel Xeon).", "r²SCAN single point with band energies (4 atoms, 15×15×15 k-mesh, bands at 108 k-points, spin-polarised): 32 s on 4 vCPUs (Intel Xeon).", "r²SCAN single point with density of states (4 atoms, 2,000 k-points, spin-polarised): 24 s on 4 vCPUs (Intel Xeon).", "r²SCAN+SOC single point with density of states (4 atoms, 2,000 k-points): 42 s on 16 vCPUs (Intel Xeon).", "Together these used 59 vCPU-minutes."]}}